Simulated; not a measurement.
{"material": "ZrAg on SiGe(110)", "family": "metallic compounds on silicon and germanium", "design": {"semiconductor": "SiGe", "face": "(110)", "contact": "ZrAg"}, "name": "ZrAg on SiGe(110)", "semiconductor": "SiGe", "semiconductor_face": "(110)", "contact": "ZrAg", "contact_structure": "relaxed from COD 1509569", "contact_space_group": "P4/nmm", "spin": "none, so any magnetic order is left out", "terminating_element": null, "segregated_element": null, "method": "Periodic cells of alternating semiconductor and contact, each with two interfaces and its own orientation of the contact, which takes the strain. The learned potential PET-MAD chose each cell's endings and arrangement. Our DFT code then relaxed all but the semiconductor's middle in r²SCAN (PAW, 480 eV). A barrier joins r²SCAN's Fermi level to the bulk's HSE06 band edges through the electrostatic potential in that middle, with spin–orbit coupling in the valence edge. It and the interface energy are means of the cell's two interfaces. The interface energy is against the bulk semiconductor and the strained contact, whose strain energy is the learned potential's, at the chemical potentials given, which are in the middle of any range that is left free, and against the pure element for any added atoms. That with no reservoir has each cell at the potentials that favour it least, of those that the two crystals allow. A relaxation has settled once its forces are under 0.12 eV/Å and the next step promises under 0.03 eV, or once they are under 0.35 eV/Å and two steps have gained under 0.03 eV.", "check_against_measurements": {"summary": "This method failed its comparison with measurements on such contacts. Against published barriers of 12 compound contacts on Si and Ge, half of them sputtered nitrides and most with one reading, it was 0.30 eV off (root mean square). The difference between two contacts was 0.36 eV off, which is worse than the 0.26 eV of predicting none, and had the right sign in only 7 of 18 pairs that differ by 0.2 eV or more. Three of the nitrides, including the worst miss, had an amorphous layer at the interface, which the calculation lacks, but it fails without them too. SiGe and interface energies are unchecked. So these values are this method's, and aren't known to be a real contact's.", "properties": {}}, "notes": ["every interface is clean and at 0 K; the search lets the outer 3 to 4 Å of each crystal mix, which for a reactive metal can take up most or all of the contact, as that may be only 11 Å thick", "the search is short and can miss the lowest arrangement, and the barriers have no image lowering or band bending", "the k-mesh is shifted to leave out the zone's centre, so states at a band's very edge aren't sampled; a negative barrier means that the Fermi level lies in the band, and its size is rough", "VASP supplied the band edges' small steps from the k-mesh to the true extrema, and the spin–orbit shift", "SiGe is an ordered crystal, which stands for the alloy with equal parts"], "caution": "Some of these results are doubtful; see the notes after them.", "electron_barrier_eV": 0.49, "hole_barrier_eV": 0.54, "hse06_band_gap_eV": 1.03, "interface_energy_J_per_m2": -0.31, "interface_energy_with_no_reservoir_J_per_m2": -0.2, "values_are": "means over the cells", "cells_without_a_result": 0, "barrier_standard_error_eV": 0.14, "barrier_standard_error_is": "from the difference between a cell's two interfaces", "chemical_potentials_against_the_elements_eV": {"Si": 0.01, "Ge": 0.01, "Zr": -0.13, "Ag": -0.13}, "cells": [{"contact_face": "(101)", "contact_strains_percent": [6.3, 4.9], "area_angstrom2": 87.0, "formula": "Ag24Ge55Si53Zr32", "electron_barrier_eV": 0.61, "hole_barrier_eV": 0.42, "interface_energy_J_per_m2": -0.55, "rough_electron_barriers_at_the_semiconductors_upper_and_lower_faces_from_the_field_in_its_middle_eV": [0.38, 0.84], "depth_of_the_deepest_atom_whose_bonding_differs_from_the_bulks_angstrom": 3.9, "k_mesh": [4, 2, 1], "largest_force_eV_per_angstrom": 0.107, "relaxation_settled": true, "thickest_mixed_layer_angstrom": 3.3, "contact_atoms": 56, "contact_atoms_over_3.6_angstrom_from_the_semiconductors": 19, "structure_from_the_learned_potential": {"lattice_angstrom": [[7.841, 0.0, 0.0], [0.0, 11.089, 0.0], [1.606, 1.961, 39.079]], "species": ["Zr", "Zr", "Zr", "Ag", "Ag", "Ag", "Ag", "Ge", "Ag", "Si", "Ge", "Zr", "Si", "Ge", "Ge", "Zr", "Zr", "Zr", "Zr", "Si", "Ag", "Zr", "Zr", "Si", "Si", "Ge", "Si", "Ge", "Ge", "Si", "Ge", "Ge", "Ge", "Si", "Si", "Ge", "Si", "Ge", "Si", "Ge", "Si", "Si", "Ge", "Ge", "Si", "Ge", "Si", "Si", "Si", "Si", "Ge", "Ge", "Ge", "Ge", "Si", "Si", "Si", "Si", "Ge", "Ge", "Ge", "Ge", "Si", "Si", "Si", "Si", "Ge", "Ge", "Ge", "Ge", "Si", "Si", "Si", "Si", "Ge", "Ge", "Ge", "Ge", "Si", "Si", "Si", "Si", "Ge", "Ge", "Ge", "Ge", "Si", "Si", "Si", "Si", "Ge", "Ge", "Ge", "Ge", "Si", "Si", "Si", "Si", "Ge", "Ge", "Ge", "Ge", "Ge", "Ge", "Ge", "Si", "Si", "Si", "Ge", "Si", "Si", "Ge", "Si", "Si", "Ge", "Si", "Ge", "Ge", "Zr", "Ge", "Zr", "Ag", "Zr", "Zr", "Zr", "Ge", "Zr", "Si", "Zr", "Si", "Ge", "Si", "Ag", "Ag", "Ag", "Ag", "Ag", "Zr", "Zr", "Zr", "Zr", "Zr", "Zr", "Ag", "Ag", "Ag", "Ag", "Ag", "Ag", "Zr", "Zr", "Zr", "Zr", "Zr", "Zr", "Ag", "Ag", "Ag", "Ag", "Ag", "Ag", "Zr", "Zr", "Zr"], "cartesian_positions_angstrom": [[0.491, 0.37, -17.572], [0.772, 4.08, -17.151], [0.518, 7.638, -17.162], [5.943, 5.548, -16.767], [6.245, 2.421, -16.768], [5.288, 10.894, -16.332], [3.745, 3.878, -16.026], [2.93, 7.853, -15.851], [5.49, 8.153, -15.984], [1.686, 1.927, -15.698], [7.536, 9.813, -15.665], [2.519, 10.53, -15.255], [-0.11, 5.926, -15.084], [4.593, 1.602, -14.646], [0.712, 3.685, -14.334], [2.597, 5.748, -14.134], [7.436, 0.981, -14.053], [5.816, 4.108, -14.015], [0.326, 8.215, -13.654], [3.084, 8.488, -13.379], [5.277, 6.956, -13.302], [2.545, 2.147, -12.788], [4.684, 10.622, -12.733], [1.734, 10.588, -12.712], [5.444, 2.2, -12.017], [0.087, 3.577, -11.971], [4.055, 4.348, -11.953], [1.165, 6.194, -11.781], [7.372, 10.03, -11.711], [6.868, 7.521, -11.422], [4.142, 8.682, -10.995], [2.014, 1.443, -10.046], [2.585, 7.086, -9.926], [3.934, 11.032, -9.809], [4.238, 5.355, -9.805], [5.862, 1.406, -9.715], [0.033, 0.092, -9.712], [6.389, 6.38, -9.354], [1.832, 2.84, -8.035], [7.694, 4.364, -7.998], [2.065, 8.277, -7.873], [5.994, 8.217, -7.803], [0.078, 9.665, -7.848], [4.026, 9.661, -7.818], [5.846, 2.817, -7.793], [3.849, 4.102, -7.829], [0.038, -0.012, -5.891], [-0.001, 5.521, -5.893], [3.915, 0.024, -5.9], [3.912, 5.531, -5.893], [5.892, 6.904, -5.82], [5.908, 1.373, -5.876], [1.958, 6.917, -5.886], [1.937, 1.462, -5.975], [1.96, 2.772, -3.921], [1.96, 8.317, -3.921], [5.881, 2.772, -3.921], [5.881, 8.317, -3.921], [0.0, 9.703, -3.921], [0.0, 4.158, -3.921], [3.921, 9.703, -3.921], [3.921, 4.158, -3.921], [3.921, 5.545, -1.96], [3.921, 0.0, -1.96], [0.0, 5.545, -1.96], [0.0, 0.0, -1.96], [1.96, 1.386, -1.96], [1.96, 6.931, -1.96], [5.881, 1.386, -1.96], [5.881, 6.931, -1.96], [5.881, 8.317, 0.0], [5.881, 2.772, 0.0], [1.96, 8.317, 0.0], [1.96, 2.772, 0.0], [3.921, 4.158, 0.0], [3.921, 9.703, 0.0], [0.0, 4.158, 0.0], [0.0, 9.703, 0.0], [0.0, 0.0, 1.96], [0.0, 5.545, 1.96], [3.921, 0.0, 1.96], [3.921, 5.545, 1.96], [5.881, 6.931, 1.96], [5.881, 1.386, 1.96], [1.96, 6.931, 1.96], [1.96, 1.386, 1.96], [1.96, 2.772, 3.921], [1.96, 8.317, 3.921], [5.881, 2.772, 3.921], [5.881, 8.317, 3.921], [0.0, 9.703, 3.921], [0.0, 4.158, 3.921], [3.921, 9.703, 3.921], [3.921, 4.158, 3.921], [3.914, 5.585, 5.875], [3.921, 0.027, 5.831], [-0.004, 5.617, 5.842], [-0.003, -0.09, 5.927], [1.926, 1.336, 5.856], [1.971, 6.988, 5.944], [5.914, 1.336, 5.846], [5.863, 6.984, 5.937], [3.91, 4.132, 7.758], [7.836, 4.159, 7.695], [3.923, 9.823, 7.806], [5.88, 2.795, 7.716], [1.945, 2.791, 7.734], [1.966, 8.265, 8.044], [7.841, 9.703, 7.987], [5.863, 8.262, 8.04], [3.928, 5.047, 9.97], [1.979, 6.572, 10.141], [0.001, 5.209, 9.825], [7.855, 0.212, 9.867], [5.915, 1.818, 9.863], [3.902, 0.242, 9.884], [1.902, 1.826, 9.895], [5.848, 6.654, 10.075], [3.834, 8.61, 10.226], [7.933, 9.189, 11.171], [6.189, 4.251, 11.854], [3.884, 2.412, 11.588], [6.086, 11.238, 12.058], [1.668, 4.29, 11.984], [1.784, 11.256, 12.131], [3.983, 5.916, 12.758], [1.945, 7.774, 12.673], [3.966, 9.587, 12.802], [5.95, 7.824, 12.609], [7.593, 2.219, 13.226], [7.728, 5.93, 13.39], [7.738, 9.631, 13.601], [4.324, 3.693, 13.95], [4.082, 0.752, 13.924], [2.068, 2.38, 14.489], [2.268, 5.702, 14.775], [2.319, 9.671, 14.848], [7.96, 0.484, 15.355], [7.803, 4.012, 15.308], [7.978, 7.715, 15.433], [5.43, 2.155, 15.91], [5.302, 5.948, 15.54], [5.378, 9.593, 15.441], [3.133, 3.981, 16.681], [3.129, 7.672, 16.596], [3.019, 0.512, 16.632], [0.829, 2.303, 17.554], [0.882, 5.871, 17.451], [0.862, 9.571, 17.499], [6.273, 4.117, 18.071], [6.22, 7.774, 18.028], [6.305, 0.252, 18.09], [3.812, 2.21, 18.778], [3.806, 5.885, 18.856], [3.693, 9.584, 18.69], [1.449, 4.282, 19.602], [1.527, 7.684, 19.619], [1.538, 0.308, 19.508], [7.217, 2.195, 20.065], [6.949, 5.934, 20.164], [7.22, 9.54, 20.254], [4.932, 3.737, 21.166], [4.819, 7.92, 21.132], [4.869, 0.318, 20.98]]}, "structure_relaxed_in_r2scan": {"lattice_angstrom": [[7.841, 0.0, 0.0], [0.0, 11.089, 0.0], [1.512, 2.045, 39.17]], "species": ["Zr", "Zr", "Zr", "Ag", "Ag", "Ag", "Ag", "Ge", "Ag", "Si", "Ge", "Zr", "Si", "Ge", "Ge", "Zr", "Zr", "Zr", "Zr", "Si", "Ag", "Zr", "Zr", "Si", "Si", "Ge", "Si", "Ge", "Ge", "Si", "Ge", "Ge", "Ge", "Si", "Si", "Ge", "Si", "Ge", "Si", "Ge", "Si", "Si", "Ge", "Ge", "Si", "Ge", "Si", "Si", "Si", "Si", "Ge", "Ge", "Ge", "Ge", "Si", "Si", "Si", "Si", "Ge", "Ge", "Ge", "Ge", "Si", "Si", "Si", "Si", "Ge", "Ge", "Ge", "Ge", "Si", "Si", "Si", "Si", "Ge", "Ge", "Ge", "Ge", "Si", "Si", "Si", "Si", "Ge", "Ge", "Ge", "Ge", "Si", "Si", "Si", "Si", "Ge", "Ge", "Ge", "Ge", "Si", "Si", "Si", "Si", "Ge", "Ge", "Ge", "Ge", "Ge", "Ge", "Ge", "Si", "Si", "Si", "Ge", "Si", "Si", "Ge", "Si", "Si", "Ge", "Si", "Ge", "Ge", "Zr", "Ge", "Zr", "Ag", "Zr", "Zr", "Zr", "Ge", "Zr", "Si", "Zr", "Si", "Ge", "Si", "Ag", "Ag", "Ag", "Ag", "Ag", "Zr", "Zr", "Zr", "Zr", "Zr", "Zr", "Ag", "Ag", "Ag", "Ag", "Ag", "Ag", "Zr", "Zr", "Zr", "Zr", "Zr", "Zr", "Ag", "Ag", "Ag", "Ag", "Ag", "Ag", "Zr", "Zr", "Zr"], "cartesian_positions_angstrom": [[0.499, 0.293, -17.638], [0.744, 3.966, -17.244], [0.6, 7.598, -17.214], [5.969, 5.432, -16.887], [6.207, 2.311, -16.768], [5.193, 10.772, -16.298], [3.738, 3.782, -16.012], [3.024, 7.797, -15.951], [5.56, 7.952, -15.782], [1.668, 1.872, -15.77], [7.485, 9.738, -15.761], [2.411, 10.457, -15.288], [-0.124, 5.899, -15.178], [4.515, 1.548, -14.646], [0.673, 3.658, -14.409], [2.521, 5.691, -14.212], [7.388, 0.897, -14.111], [5.786, 4.16, -14.036], [0.205, 8.21, -13.69], [2.953, 8.496, -13.408], [5.13, 6.879, -13.035], [2.449, 2.187, -12.787], [4.557, 10.584, -12.722], [1.608, 10.611, -12.726], [5.266, 2.169, -12.045], [-0.205, 3.089, -12.141], [3.96, 4.366, -11.983], [1.54, 6.64, -11.898], [7.268, 10.07, -11.731], [6.976, 7.533, -11.405], [4.094, 8.746, -10.947], [2.019, 1.453, -10.048], [2.672, 7.123, -9.803], [3.941, 11.063, -9.796], [4.29, 5.348, -9.823], [5.874, 1.448, -9.735], [0.031, 0.099, -9.722], [6.449, 6.361, -9.348], [1.86, 2.85, -8.039], [7.715, 4.382, -7.97], [2.051, 8.32, -7.809], [6.004, 8.204, -7.794], [0.055, 9.682, -7.853], [4.042, 9.664, -7.814], [5.869, 2.834, -7.793], [3.874, 4.117, -7.826], [0.046, -0.009, -5.888], [0.003, 5.538, -5.871], [3.943, 0.038, -5.896], [3.919, 5.538, -5.886], [5.894, 6.907, -5.812], [5.932, 1.387, -5.879], [1.962, 6.919, -5.867], [1.945, 1.463, -5.978], [1.96, 2.772, -3.921], [1.96, 8.317, -3.921], [5.881, 2.772, -3.921], [5.881, 8.317, -3.921], [0.0, 9.703, -3.921], [0.0, 4.158, -3.921], [3.921, 9.703, -3.921], [3.921, 4.158, -3.921], [3.921, 5.545, -1.96], [3.921, 0.0, -1.96], [0.0, 5.545, -1.96], [0.0, 0.0, -1.96], [1.96, 1.386, -1.96], [1.96, 6.931, -1.96], [5.881, 1.386, -1.96], [5.881, 6.931, -1.96], [5.881, 8.317, 0.0], [5.881, 2.772, 0.0], [1.96, 8.317, 0.0], [1.96, 2.772, 0.0], [3.921, 4.158, 0.0], [3.921, 9.703, 0.0], [0.0, 4.158, 0.0], [0.0, 9.703, 0.0], [0.0, 0.0, 1.96], [0.0, 5.545, 1.96], [3.921, 0.0, 1.96], [3.921, 5.545, 1.96], [5.881, 6.931, 1.96], [5.881, 1.386, 1.96], [1.96, 6.931, 1.96], [1.96, 1.386, 1.96], [1.96, 2.772, 3.921], [1.96, 8.317, 3.921], [5.881, 2.772, 3.921], [5.881, 8.317, 3.921], [0.0, 9.703, 3.921], [0.0, 4.158, 3.921], [3.921, 9.703, 3.921], [3.921, 4.158, 3.921], [3.925, 5.564, 5.875], [3.92, 0.011, 5.849], [0.005, 5.598, 5.853], [0.004, -0.071, 5.906], [1.932, 1.346, 5.865], [1.98, 6.968, 5.919], [5.91, 1.341, 5.857], [5.871, 6.969, 5.914], [3.92, 4.15, 7.789], [7.84, 4.186, 7.752], [3.936, 9.776, 7.832], [5.889, 2.802, 7.722], [1.954, 2.808, 7.738], [1.969, 8.238, 7.996], [7.855, 9.704, 7.96], [5.897, 8.237, 7.987], [3.931, 5.07, 9.998], [1.99, 6.65, 10.072], [0.015, 5.245, 9.888], [7.876, 0.158, 9.866], [5.925, 1.776, 9.854], [3.94, 0.236, 9.889], [1.957, 1.748, 9.864], [5.845, 6.693, 10.028], [3.889, 8.657, 10.301], [7.927, 9.205, 11.194], [6.185, 4.201, 11.901], [3.892, 2.422, 11.567], [6.107, 11.244, 12.074], [1.778, 4.333, 12.036], [1.838, 11.238, 12.137], [4.041, 5.946, 12.806], [1.961, 7.821, 12.657], [4.022, 9.594, 12.89], [5.979, 7.841, 12.616], [7.757, 2.204, 13.121], [7.752, 5.93, 13.331], [7.761, 9.661, 13.617], [4.381, 3.704, 13.99], [4.139, 0.787, 13.928], [2.11, 2.399, 14.562], [2.281, 5.738, 14.774], [2.336, 9.71, 14.853], [7.959, 0.528, 15.374], [7.787, 4.014, 15.268], [7.999, 7.696, 15.421], [5.456, 2.159, 15.963], [5.314, 5.994, 15.558], [5.405, 9.575, 15.445], [3.097, 4.03, 16.7], [3.106, 7.691, 16.632], [3.015, 0.515, 16.665], [0.767, 2.324, 17.568], [0.826, 5.869, 17.451], [0.81, 9.611, 17.456], [6.227, 4.12, 18.094], [6.202, 7.81, 18.092], [6.255, 0.27, 18.139], [3.737, 2.241, 18.774], [3.756, 5.918, 18.875], [3.656, 9.595, 18.715], [1.403, 4.262, 19.59], [1.45, 7.732, 19.616], [1.48, 0.318, 19.5], [7.113, 2.217, 20.145], [6.872, 5.893, 20.197], [7.141, 9.563, 20.313], [4.8, 3.789, 21.176], [4.747, 7.88, 21.184], [4.772, 0.365, 21.009]]}}, {"contact_face": "(100)", "contact_strains_percent": [1.6, -7.0], "area_angstrom2": 87.0, "formula": "Ag27Ge56Si55Zr35", "electron_barrier_eV": 0.38, "hole_barrier_eV": 0.66, "interface_energy_J_per_m2": -0.07, "rough_electron_barriers_at_the_semiconductors_upper_and_lower_faces_from_the_field_in_its_middle_eV": [0.53, 0.22], "k_mesh": [4, 2, 1], "largest_force_eV_per_angstrom": 0.063, "relaxation_settled": true, "thickest_mixed_layer_angstrom": 4.1, "contact_atoms": 62, "contact_atoms_over_3.6_angstrom_from_the_semiconductors": 23, "structure_from_the_learned_potential": {"lattice_angstrom": [[3.921, 5.545, 0.0], [-11.762, 5.545, 0.0], [-3.3, -1.148, 40.308]], "species": ["Zr", "Ag", "Zr", "Zr", "Ag", "Ag", "Zr", "Ge", "Si", "Si", "Ge", "Ag", "Ag", "Zr", "Ag", "Zr", "Si", "Ge", "Zr", "Si", "Zr", "Ge", "Zr", "Zr", "Ge", "Si", "Ge", "Si", "Si", "Ge", "Ge", "Si", "Si", "Ge", "Si", "Si", "Ge", "Si", "Ge", "Ge", "Si", "Si", "Si", "Si", "Ge", "Ge", "Ge", "Ge", "Si", "Si", "Si", "Si", "Ge", "Ge", "Ge", "Ge", "Si", "Si", "Si", "Si", "Ge", "Ge", "Ge", "Ge", "Si", "Si", "Si", "Si", "Ge", "Ge", "Ge", "Ge", "Si", "Si", "Si", "Si", "Ge", "Ge", "Ge", "Ge", "Si", "Si", "Si", "Si", "Ge", "Ge", "Ge", "Ge", "Si", "Si", "Si", "Si", "Ge", "Ge", "Ge", "Ge", "Ge", "Si", "Ge", "Ge", "Si", "Ge", "Si", "Si", "Ge", "Si", "Ge", "Si", "Si", "Si", "Ge", "Ge", "Si", "Si", "Ge", "Ge", "Ge", "Ge", "Si", "Zr", "Zr", "Si", "Zr", "Ge", "Si", "Ag", "Zr", "Zr", "Ge", "Ge", "Si", "Si", "Ge", "Ag", "Zr", "Ag", "Zr", "Ag", "Zr", "Ag", "Zr", "Zr", "Zr", "Zr", "Zr", "Ag", "Ag", "Ag", "Ag", "Zr", "Zr", "Zr", "Zr", "Ag", "Ag", "Ag", "Ag", "Zr", "Zr", "Zr", "Zr", "Ag", "Ag", "Ag", "Ag", "Zr", "Zr", "Zr", "Zr", "Ag", "Ag", "Ag", "Ag"], "cartesian_positions_angstrom": [[2.144, 5.972, -14.978], [-7.052, 9.523, -15.03], [-4.893, 7.494, -14.916], [-6.681, 4.687, -14.791], [-9.023, 6.902, -14.716], [-4.15, 2.993, -14.676], [0.132, 3.501, -14.543], [-2.583, 5.164, -14.525], [-0.284, 6.25, -13.624], [-9.046, 9.201, -13.603], [-8.99, 4.539, -13.361], [-2.466, 7.579, -13.338], [-2.034, 2.411, -13.007], [-11.162, 6.043, -12.733], [-4.628, 5.308, -12.689], [-7.468, 6.736, -12.175], [-4.794, 7.837, -12.187], [0.218, 2.994, -11.716], [1.473, 5.385, -11.786], [-6.82, 3.992, -11.673], [-1.746, 4.968, -11.665], [-8.286, 9.13, -11.271], [-4.379, 2.616, -11.256], [-5.684, 9.665, -10.514], [-9.795, 7.132, -10.3], [3.615, 5.636, -10.006], [-1.863, 2.164, -10.11], [-3.925, 5.172, -9.92], [-7.468, 5.444, -9.788], [-5.602, 6.88, -9.826], [-2.151, 6.836, -9.654], [0.02, 5.785, -9.614], [-9.822, 8.272, -8.052], [-7.896, 9.742, -7.98], [-5.898, 8.344, -7.904], [-1.987, 8.214, -7.752], [-7.806, 4.139, -7.787], [-1.896, 2.845, -7.807], [-3.941, 4.072, -7.788], [0.066, 4.228, -7.774], [-7.87, 5.585, -5.88], [-3.954, 5.525, -5.885], [0.02, -0.023, -5.931], [0.051, 5.564, -5.827], [-5.892, 6.952, -5.9], [-1.967, 6.859, -5.812], [-9.816, 6.971, -5.974], [-1.912, 1.392, -5.89], [-5.881, 8.317, -3.921], [-5.881, 2.772, -3.921], [1.96, 2.772, -3.921], [-1.96, 2.772, -3.921], [-7.841, 4.158, -3.921], [-3.921, 4.158, -3.921], [-7.841, 9.703, -3.921], [0.0, 4.158, -3.921], [-7.841, 5.545, -1.96], [-3.921, 5.545, -1.96], [0.0, 0.0, -1.96], [0.0, 5.545, -1.96], [-5.881, 6.931, -1.96], [-1.96, 6.931, -1.96], [-9.802, 6.931, -1.96], [-1.96, 1.386, -1.96], [-5.881, 8.317, 0.0], [-5.881, 2.772, 0.0], [1.96, 2.772, 0.0], [-1.96, 2.772, 0.0], [-7.841, 4.158, 0.0], [-3.921, 4.158, 0.0], [-7.841, 9.703, 0.0], [0.0, 4.158, 0.0], [-7.841, 5.545, 1.96], [-3.921, 5.545, 1.96], [0.0, 0.0, 1.96], [0.0, 5.545, 1.96], [-5.881, 6.931, 1.96], [-1.96, 6.931, 1.96], [-9.802, 6.931, 1.96], [-1.96, 1.386, 1.96], [-5.881, 8.317, 3.921], [-5.881, 2.772, 3.921], [1.96, 2.772, 3.921], [-1.96, 2.772, 3.921], [-7.841, 4.158, 3.921], [-3.921, 4.158, 3.921], [-7.841, 9.703, 3.921], [0.0, 4.158, 3.921], [-7.854, 5.561, 5.875], [-3.907, 5.544, 5.865], [-0.011, -0.004, 5.9], [0.003, 5.532, 5.896], [-5.876, 6.919, 5.852], [-1.951, 6.929, 5.869], [-9.816, 6.949, 5.937], [-1.962, 1.388, 5.905], [-3.896, 4.144, 7.808], [-5.88, 8.339, 7.771], [-7.844, 4.178, 7.828], [-7.872, 9.668, 7.854], [-5.875, 2.794, 7.808], [-0.016, 4.162, 7.874], [-1.947, 2.748, 7.901], [-9.847, 8.294, 7.974], [-5.849, 6.896, 9.66], [-3.867, 5.566, 9.719], [-1.917, 6.934, 9.744], [-7.897, 5.618, 9.776], [0.021, 5.495, 9.87], [-7.804, 10.98, 9.87], [-1.935, 1.331, 9.856], [-9.845, 7.005, 10.039], [-5.844, 8.39, 11.509], [-5.943, 2.864, 11.626], [-3.927, 4.165, 11.644], [-7.875, 4.337, 11.765], [0.239, 4.14, 11.836], [-7.912, 9.658, 11.926], [-2.618, 2.123, 12.111], [0.04, 1.342, 12.359], [-8.471, 7.078, 12.668], [1.595, 5.558, 13.254], [-1.044, 6.581, 13.402], [-5.81, 6.936, 13.409], [-3.529, 5.445, 13.697], [-1.388, 3.729, 13.813], [-5.958, 4.289, 13.898], [-5.792, 9.727, 14.015], [1.314, 2.661, 14.47], [-3.537, 7.732, 14.542], [3.505, 5.505, 14.826], [-8.021, 6.052, 15.159], [-3.298, 2.301, 15.11], [-8.143, 8.623, 15.846], [0.986, 5.19, 15.964], [-3.148, 4.708, 16.111], [-5.592, 6.748, 16.215], [-1.574, 7.252, 16.349], [-0.792, 2.353, 16.32], [-10.23, 6.011, 16.453], [-7.644, 3.888, 16.619], [-3.223, 2.196, 18.12], [-8.052, 6.485, 18.183], [-1.217, 4.932, 18.229], [-6.218, 9.139, 18.201], [-5.293, 4.368, 18.038], [1.492, 2.981, 17.993], [-3.526, 6.883, 18.201], [3.192, 5.483, 18.005], [-5.633, 6.614, 20.018], [1.198, 5.203, 19.982], [-7.595, 3.866, 19.942], [-0.724, 2.408, 19.92], [-3.376, 4.565, 19.999], [-8.351, 8.765, 20.028], [-1.449, 7.407, 19.932], [-10.295, 6.011, 19.881], [-3.244, 2.201, 21.769], [-8.128, 6.397, 21.82], [-1.254, 4.958, 21.829], [-6.115, 9.136, 21.784], [-5.43, 4.232, 21.776], [1.384, 2.808, 21.869], [-3.442, 6.978, 21.838], [3.372, 5.604, 21.755], [-5.612, 6.577, 23.676], [1.223, 5.269, 23.596], [-7.567, 3.863, 23.54], [-0.825, 2.374, 23.586], [-3.489, 4.481, 23.729], [-8.232, 8.836, 23.611], [-1.375, 7.352, 23.742], [-10.334, 5.863, 23.655]]}, "structure_relaxed_in_r2scan": {"lattice_angstrom": [[3.921, 5.545, 0.0], [-11.762, 5.545, 0.0], [-3.239, -1.227, 40.306]], "species": ["Zr", "Ag", "Zr", "Zr", "Ag", "Ag", "Zr", "Ge", "Si", "Si", "Ge", "Ag", "Ag", "Zr", "Ag", "Zr", "Si", "Ge", "Zr", "Si", "Zr", "Ge", "Zr", "Zr", "Ge", "Si", "Ge", "Si", "Si", "Ge", "Ge", "Si", "Si", "Ge", "Si", "Si", "Ge", "Si", "Ge", "Ge", "Si", "Si", "Si", "Si", "Ge", "Ge", "Ge", "Ge", "Si", "Si", "Si", "Si", "Ge", "Ge", "Ge", "Ge", "Si", "Si", "Si", "Si", "Ge", "Ge", "Ge", "Ge", "Si", "Si", "Si", "Si", "Ge", "Ge", "Ge", "Ge", "Si", "Si", "Si", "Si", "Ge", "Ge", "Ge", "Ge", "Si", "Si", "Si", "Si", "Ge", "Ge", "Ge", "Ge", "Si", "Si", "Si", "Si", "Ge", "Ge", "Ge", "Ge", "Ge", "Si", "Ge", "Ge", "Si", "Ge", "Si", "Si", "Ge", "Si", "Ge", "Si", "Si", "Si", "Ge", "Ge", "Si", "Si", "Ge", "Ge", "Ge", "Ge", "Si", "Zr", "Zr", "Si", "Zr", "Ge", "Si", "Ag", "Zr", "Zr", "Ge", "Ge", "Si", "Si", "Ge", "Ag", "Zr", "Ag", "Zr", "Ag", "Zr", "Ag", "Zr", "Zr", "Zr", "Zr", "Zr", "Ag", "Ag", "Ag", "Ag", "Zr", "Zr", "Zr", "Zr", "Ag", "Ag", "Ag", "Ag", "Zr", "Zr", "Zr", "Zr", "Ag", "Ag", "Ag", "Ag", "Zr", "Zr", "Zr", "Zr", "Ag", "Ag", "Ag", "Ag"], "cartesian_positions_angstrom": [[2.108, 6.091, -15.002], [-7.064, 9.618, -15.099], [-4.887, 7.631, -14.972], [-6.684, 4.79, -14.81], [-8.961, 7.006, -14.734], [-4.092, 3.13, -14.57], [0.106, 3.584, -14.665], [-2.44, 5.226, -14.609], [-0.26, 6.338, -13.629], [-9.098, 9.309, -13.67], [-9.002, 4.608, -13.389], [-2.497, 7.59, -13.358], [-1.962, 2.474, -12.871], [-11.167, 6.087, -12.784], [-4.606, 5.412, -12.728], [-7.541, 6.67, -12.05], [-4.833, 7.914, -12.275], [0.377, 3.062, -11.954], [1.49, 5.445, -11.802], [-6.802, 3.95, -11.556], [-1.694, 5.069, -11.709], [-8.265, 9.166, -11.35], [-4.389, 2.629, -11.272], [-5.687, 9.664, -10.526], [-9.855, 7.119, -10.356], [3.62, 5.647, -10.066], [-2.139, 1.894, -9.854], [-3.921, 5.164, -9.948], [-7.438, 5.406, -9.694], [-5.612, 6.868, -9.794], [-2.186, 6.858, -9.667], [-0.068, 5.708, -9.623], [-9.82, 8.263, -8.096], [-7.891, 9.764, -8.035], [-5.912, 8.3, -7.87], [-1.985, 8.218, -7.746], [-7.833, 4.095, -7.743], [-1.917, 2.856, -7.721], [-3.948, 4.105, -7.788], [0.067, 4.209, -7.776], [-7.874, 5.576, -5.867], [-3.96, 5.54, -5.871], [0.026, -0.036, -5.937], [0.047, 5.549, -5.83], [-5.907, 6.946, -5.872], [-1.962, 6.863, -5.814], [-9.814, 6.972, -5.988], [-1.915, 1.372, -5.857], [-5.881, 8.317, -3.921], [-5.881, 2.772, -3.921], [1.96, 2.772, -3.921], [-1.96, 2.772, -3.921], [-7.841, 4.158, -3.921], [-3.921, 4.158, -3.921], [-7.841, 9.703, -3.921], [0.0, 4.158, -3.921], [-7.841, 5.545, -1.96], [-3.921, 5.545, -1.96], [0.0, 0.0, -1.96], [0.0, 5.545, -1.96], [-5.881, 6.931, -1.96], [-1.96, 6.931, -1.96], [-9.802, 6.931, -1.96], [-1.96, 1.386, -1.96], [-5.881, 8.317, 0.0], [-5.881, 2.772, 0.0], [1.96, 2.772, 0.0], [-1.96, 2.772, 0.0], [-7.841, 4.158, 0.0], [-3.921, 4.158, 0.0], [-7.841, 9.703, 0.0], [0.0, 4.158, 0.0], [-7.841, 5.545, 1.96], [-3.921, 5.545, 1.96], [0.0, 0.0, 1.96], [0.0, 5.545, 1.96], [-5.881, 6.931, 1.96], [-1.96, 6.931, 1.96], [-9.802, 6.931, 1.96], [-1.96, 1.386, 1.96], [-5.881, 8.317, 3.921], [-5.881, 2.772, 3.921], [1.96, 2.772, 3.921], [-1.96, 2.772, 3.921], [-7.841, 4.158, 3.921], [-3.921, 4.158, 3.921], [-7.841, 9.703, 3.921], [0.0, 4.158, 3.921], [-7.878, 5.561, 5.86], [-3.922, 5.55, 5.867], [-0.036, -0.003, 5.891], [-0.013, 5.531, 5.884], [-5.896, 6.921, 5.86], [-1.964, 6.934, 5.862], [-9.839, 6.944, 5.924], [-1.984, 1.395, 5.909], [-3.918, 4.167, 7.817], [-5.935, 8.329, 7.793], [-7.885, 4.157, 7.787], [-7.923, 9.673, 7.839], [-5.895, 2.817, 7.782], [-0.04, 4.157, 7.845], [-1.979, 2.755, 7.906], [-9.878, 8.281, 7.949], [-5.935, 6.878, 9.691], [-3.91, 5.599, 9.734], [-1.95, 6.956, 9.694], [-7.979, 5.573, 9.718], [-0.028, 5.509, 9.816], [-7.863, 10.99, 9.84], [-1.994, 1.364, 9.892], [-9.914, 7.003, 10.026], [-5.943, 8.406, 11.5], [-5.874, 2.816, 11.622], [-3.909, 4.207, 11.652], [-7.903, 4.263, 11.695], [0.086, 4.174, 11.792], [-8.002, 9.672, 11.914], [-2.754, 2.093, 12.171], [-0.048, 1.369, 12.317], [-8.407, 7.022, 12.49], [1.575, 5.434, 13.208], [-1.087, 6.564, 13.546], [-5.831, 6.995, 13.504], [-3.583, 5.374, 13.785], [-1.437, 3.709, 13.824], [-6.068, 4.353, 13.793], [-5.795, 9.813, 13.923], [1.429, 2.83, 14.201], [-3.501, 7.715, 14.572], [3.615, 5.538, 14.831], [-7.943, 6.127, 15.079], [-3.138, 2.16, 15.098], [-8.084, 8.613, 15.853], [1.192, 5.065, 15.914], [-3.199, 4.59, 16.159], [-5.502, 6.723, 16.277], [-1.477, 7.377, 16.395], [-0.659, 2.357, 16.289], [-10.134, 6.001, 16.447], [-7.612, 3.916, 16.584], [-3.107, 2.156, 18.138], [-7.994, 6.502, 18.178], [-1.14, 4.918, 18.157], [-6.164, 9.164, 18.193], [-5.267, 4.336, 18.068], [1.579, 2.98, 18.011], [-3.435, 6.889, 18.212], [3.3, 5.537, 18.072], [-5.58, 6.641, 19.962], [1.248, 5.227, 19.982], [-7.54, 3.878, 19.903], [-0.65, 2.439, 19.929], [-3.309, 4.576, 19.972], [-8.275, 8.762, 20.042], [-1.36, 7.395, 19.91], [-10.183, 6.026, 19.915], [-3.182, 2.232, 21.754], [-7.998, 6.387, 21.805], [-1.202, 4.98, 21.794], [-6.006, 9.125, 21.767], [-5.409, 4.26, 21.731], [1.461, 2.817, 21.876], [-3.407, 7.035, 21.772], [3.442, 5.601, 21.713], [-5.501, 6.599, 23.68], [1.286, 5.29, 23.55], [-7.507, 3.886, 23.586], [-0.762, 2.386, 23.538], [-3.431, 4.511, 23.637], [-8.144, 8.875, 23.569], [-1.37, 7.343, 23.669], [-10.251, 5.883, 23.584]]}}], "notes_on_the_results": {"notes": ["in all of its cells the two crystals have mixed, so the interface isn't abrupt: the barrier there is that of the mixed layer found, and not of the contact's own crystal and face, and the interface energy includes the heat of that reaction, as far as this thin cell and short search let it go", "the search could add or remove atoms at the chemical potentials given, as if from a reservoir, and the interface energy includes what that gained; had the two crystals been their only source, with pure elements left over, the same cells would give −0.20 J/m², or less if those elements reacted in turn"]}, "run_times": ["structure search with the learned potential PET-MAD, 3 runs (164 to 204 atoms): 428 to 836 s each on 16 vCPUs (AMD EPYC, Intel Xeon).", "r²SCAN relaxation in our DFT code, 2 runs (164 to 173 atoms): 571 to 741 s each on 16 vCPUs (Intel Xeon).", "r²SCAN single point in our DFT code (164 atoms): 595 s on 16 vCPUs (AMD EPYC).", "r²SCAN single point in our DFT code (173 atoms): 146 s on 16 vCPUs (AMD EPYC)."]}